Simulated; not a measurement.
{"formula": "TiMnAu4", "space_group": "P4/mmm", "property": "Mössbauer parameters", "of": {"nucleus": "197Au"}, "method": {"name": "r²SCAN", "program": "dft", "known_error": "Those of linear gold(I) were 11 to 38% too small, and those of square-planar gold(III) up to 1.9 mm/s off, most of all where the measured one is near zero. These runs use the DFT code's usual PAW data, as the ground state did."}, "notes": ["The hyperfine field rests on the calculated magnetic order, leaves out its orbital and dipolar parts, which can be as large, and isn't given as a value. It has hardly been tested at this nucleus, and may be several times off.", "Spin–orbit coupling is left out, which can move the gradients at and beside Au. In our tests it moved some heavy elements' by next to nothing, and Bi's in Bi₂Se₃ by over half.", "The gradients are those of the magnetic state, whose order, uneven filling of the orbitals or slight distortion can give a site a gradient or an asymmetry that the structure's symmetry forbids.", "The line was fitted to shifts from −1.47 to +2.45 mm/s, so one outside that range may be further off.", "The remaining notes are on the crystal's structure and ground state.", "r²SCAN can give a metal moments that are too large, or that the real one lacks, and can choose the wrong order."], "values": {"sites": {"Au1": {"isomer_shift_mm_per_s": null, "quadrupole_splitting_mm_per_s": -1.32, "Vzz_1e21_V_per_m2": -12.5, "asymmetry": 0, "Vzz_axis": "along c (along its bonds to Au and Ti)", "contact_hyperfine_field_T": null}, "Au2": {"isomer_shift_mm_per_s": null, "quadrupole_splitting_mm_per_s": -0.93, "Vzz_1e21_V_per_m2": -8.8, "asymmetry": 0, "Vzz_axis": "along c (along its bonds to Au and Mn)", "contact_hyperfine_field_T": null}}}, "structure": {"cell": {"a": 3.417, "c": 8.679}, "sites": [["Ti", "1a", 0, 0, 0], ["Mn", "1d", 0.5, 0.5, 0.5], ["Au", "2g", 0, 0, 0.3382], ["Au", "2h", 0.5, 0.5, 0.1641]], "relaxed_in": "r²SCAN", "starting_structure": "a calculated one from the Alexandria database"}, "ground_state": {"method": "r²SCAN", "program": "dft", "energy_above_hull_meV_per_atom": 16, "magnetic_order": "ferrimagnetic"}, "notes_on_the_results": {"notes": ["The parameters are for atoms at rest. Velocities are for the γ ray of 77.3 keV. The splitting has the sign of eQVzz, for the ground level's tabulated quadrupole moment Q of +547 mb (Stone, IAEA, INDC(NDS)-0833, 2021). A site's number counts its element's sites in the structure's order.", "At Au1 the isomer shift comes out as +2.40 mm/s.", "At Au1 the calculation gives a contact hyperfine field of −113.1 T, counted as positive along the crystal's net spin moment.", "At Au2 the isomer shift comes out as +3.42 mm/s.", "At Au2 the calculation gives a contact hyperfine field of +24.8 T, counted as positive along the crystal's net spin moment.", "By Löwdin's projections in the DFT code, Au1's d orbitals hold 9.71 electrons, and dxy + dx²−y² − (dxz + dyz)/2 − dz² is +0.04, with z along the axis of Vzz; Au2's d orbitals hold 9.64 electrons, and dxy + dx²−y² − (dxz + dyz)/2 − dz² is +0.02, with z along the axis of Vzz. These counts move charge from anions to cations, so they compare only between sites with like neighbours, and to about 0.03 electron. A positive imbalance makes Vzz more positive, but uneven p orbitals, which aren't counted, often outweigh it.", "The isomer shift is against a source in Pt, from the density at the nucleus by a straight line that is fitted to the measured shifts of 12 sites. It misses those by nearly a fifth of their range, so the shift isn't given as a value."]}, "run_times": {"this_property": ["r²SCAN single point with electric field gradients (6 atoms, 3,888 k-points, spin-polarised): 85 s on 16 vCPUs (Intel Xeon).", "r²SCAN single point with electric field gradients on a coarser k-mesh as a check (6 atoms, 1,690 k-points, spin-polarised): 2.6 min on 4 vCPUs (Intel Xeon).", "r²SCAN single point (6 atoms, 800 k-points, spin-polarised): 60 s on 4 vCPUs (AMD EPYC).", "Together these used 37 vCPU-minutes."]}}